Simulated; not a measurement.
{"formula": "La2HgGe2", "space_group": "P4/mbm", "property": "electric field gradients and quadrupole couplings", "method": {"name": "r²SCAN", "program": "dft", "known_error": "These runs use's own PAW data, which differ from the ground state's."}, "notes": ["The gradients are for atoms at rest. Vzz is the tensor's principal value of largest size. A coupling is the size of eQVzz/h, for the isotope's tabulated quadrupole moment Q (Stone, IAEA, INDC(NDS)-0833, 2021).", "Spin–orbit coupling is left out, which can move the gradients at and beside Hg. In our tests it moved some heavy elements' by next to nothing, and Bi's in Bi₂Se₃ by over half.", "We haven't compared a gradient at Hg with measurement, so the known error doesn't cover it."], "caution": "Some of these results are doubtful; see the notes after them.", "values": {"sites": {"La": {"Vzz_1e21_V_per_m2": 9.99, "asymmetry": 0.48, "isotope": "139La", "quadrupole_coupling_size_MHz": 49.8, "highest_NQR_line_MHz": 10.4}, "Hg": {"Vzz_1e21_V_per_m2": -6.13, "asymmetry": 0.0, "Vzz_axis": "along c", "isotope": "201Hg", "quadrupole_coupling_size_MHz": 57.3, "highest_NQR_line_MHz": 28.7}, "Ge": {"Vzz_1e21_V_per_m2": -12.2, "asymmetry": 0.03, "isotope": "73Ge", "quadrupole_coupling_size_MHz": 58.0, "highest_NQR_line_MHz": 9.66}}}, "structure": {"cell": {"a": 7.779, "c": 4.358}, "sites": [["La", "4g", 0.1828, 0.6828, 0], ["Hg", "2b", 0, 0, 0.5], ["Ge", "4h", 0.3866, 0.8866, 0.5]], "relaxed_in": "r²SCAN", "starting_structure": "a calculated one from the Alexandria database"}, "ground_state": {"method": "r²SCAN", "program": "dft", "energy_above_hull_meV_per_atom": 0, "magnetic_order": "none"}, "notes_on_the_results": {"notes": ["At La and Ge, a coarser mesh of k-points may change the gradient by up to a quarter, or by 0.04 × 10²¹ V/m² where it is small."]}, "run_times": {"this_property": ["r²SCAN single point with electric field gradients (10 atoms, 1,536 k-points): 81 s on 4 vCPUs (Intel Xeon).", "r²SCAN single point with electric field gradients on a coarser k-mesh as a check (10 atoms, 704 k-points): 77 s on 4 vCPUs (Intel Xeon).", "Together these used 11 vCPU-minutes."]}}